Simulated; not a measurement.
{"formula": "Sc6O5", "space_group": "C2/m", "property": "Bader charges", "method": {"name": "r²SCAN, with Bader's analysis of the density", "program": "our DFT code", "known_error": "In our tests on over 100 crystals, our DFT code's and VASP's mean charges of an element differed by 0.01 e in the median, and by about 0.3 e at most, in perchlorates, where our DFT code's match a calculation with all the electrons."}, "notes": ["A Bader charge is not an oxidation state: in a salt it's usually smaller, and in an alloy it also counts how the atoms share the space.", "Our own script averages the atoms' charges, and gives any maximum of the density on a bond between two like atoms of a non-metal or metalloid to those atoms.", "Electrons between the atoms, as in an electride, count as an atom's unless the density has a maximum there."], "values": {"mean_charges_e": {"Sc": 1.34, "O": -1.6}, "mean_basin_volumes_Å3": {"Sc": 11.9, "O": 12.3}}, "structure": {"cell": {"a": 5.47, "b": 9.451, "c": 5.458, "beta": 109.57}, "sites": [["Sc", "4i", 0.2468, 0, 0.754], ["Sc", "8j", 0.2477, 0.1693, 0.2479], ["O", "2a", 0, 0, 0], ["O", "4g", 0, 0.3333, 0], ["O", "4h", 0, 0.1655, 0.5]], "relaxed_in": "r²SCAN", "starting_structure": "a calculated one from the Alexandria database"}, "ground_state": {"method": "r²SCAN", "program": "our DFT code", "energy_above_hull_meV_per_atom": 72, "magnetic_order": "none"}, "run_times": {"this_property": ["Our DFT code, r²SCAN single point with Bader charges (11 atoms, 9×9×9 k-mesh): 11 s on 16 vCPUs (AMD EPYC)."]}}